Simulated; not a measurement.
{"series": "On fluorides and fluorinated surfaces, HCOOH hands one HCOO to a metal atom, and leaves with one of the surface's halogen atoms", "what_changes": "the surface", "about": "These values are gathered from the members' own records, and the series may have further members that aren't given here. A pair of members is compared in the methods that have both. The methods disagree on it if two put it in opposite orders, each by more than any stated margin, and it's otherwise too close to tell if one is within that margin. Signs are counted likewise. A percentage is null where the mean size is within the margin. Agreement between methods doesn't show that they're right.", "quantities": [{"quantity": "the barrier from the lowest earlier minimum on the surface to the saddle, in eV", "methods_and_checks": [{"for": ["GaF₃(01-12) at its fivefold site", "HfF₄(100)", "InF₃(01-12)", "LaF₃(0001)", "LiF(100)", "MgF₂(110)", "ScF₃(100) at its fivefold site", "ZnF₂(110)", "amorphous AlOF", "amorphous Al₂O₃ with 7.2 F per nm²", "amorphous HfF₄", "amorphous HfO₂ with 6.7 F per nm²", "fluorinated bixbyite In₂O₃(111), with 3.4 F per nm²", "fluorinated monoclinic HfO₂(-111), with 18.3 F per nm²", "fluorinated monoclinic ZrO₂(-111), with 18.0 F per nm²", "fluorinated wurtzite ZnO(10-10), with 11.9 F per nm²", "fluorinated α-Al₂O₃(0001), with 10.2 F per nm²", "fluorinated α-Al₂O₃(0001), with 15.3 F per nm²", "fluorinated β-Ga₂O₃(010), with 11.6 F per nm²", "α-AlF₃(01-12) at its fivefold site", "α-AlF₃(01-12) at its sixfold site", "α-AlF₃(01-12) with one added AlF₃ unit", "β-ZrF₄(-111)", "β-ZrF₄(100)"], "about": "A model of a step in thermal atomic layer etching. Materials and reagents are varied systematically, so this pair needn't be a known or workable etch. A star marks what is bound to the surface. Each gas is the one written molecule, though some would condense or form dimers, as those of Al and Ga do strongly. Plane-wave PAW DFT on slabs in the DFT code, with no zero-point terms. A learned potential proposed the structures, r²SCAN+rVV10 converged them, and any other method is a single point on those. This sort missed our check against the temperatures at which chlorosilanes begin to exchange Cl for F on fluoride powders, which tests only an order. Over 14 cases, the path's highest point over the free reagent in r²SCAN+rVV10 put 16 of 22 like pairs (73%) in the measured order, where the mark was 75% and chance gives 50%. No other reagent or sort of surface was tested. Si(CH₃)₄, which doesn't react, lay above SiCl₄ on 5 of the 5 fluorides that have both values, where the mark was 5 of 6. No single step's measured barrier was found. RPBE has no dispersion term, so can put a state that dispersion binds, as it does a large adsorbed molecule, far too high. The methods' agreement is therefore also counted without it. A search with twice the effort and another seed led DFT to a highest saddle or a product over 0.1 eV lower in 8 of 28 repeated cases (by up to 1.19 eV), and to another sort of outcome in 3. On bare oxides alone, it found a lower one in 4 of 7. "}, {"for": ["amorphous SiO₂ with 4.1 F per nm²", "α-cristobalite SiO₂(101) with 4.9 F per nm²"], "about": "A model of a step in thermal atomic layer etching. Materials and reagents are varied systematically, so this pair needn't be a known or workable etch. A star marks what is bound to the surface. Each gas is the one written molecule, though some would condense or form dimers, as those of Al and Ga do strongly. Plane-wave PAW DFT on slabs in the DFT code, with no zero-point terms. A learned potential proposed the structures, r²SCAN+rVV10 converged them, and any other method is a single point on those. This sort missed our check against the temperatures at which chlorosilanes begin to exchange Cl for F on fluoride powders, which tests only an order. Over 14 cases, the path's highest point over the free reagent in r²SCAN+rVV10 put 16 of 22 like pairs (73%) in the measured order, where the mark was 75% and chance gives 50%. No other reagent or sort of surface was tested. Si(CH₃)₄, which doesn't react, lay above SiCl₄ on 5 of the 5 fluorides that have both values, where the mark was 5 of 6. No single step's measured barrier was found. RPBE has no dispersion term, so can put a state that dispersion binds, as it does a large adsorbed molecule, far too high. The methods' agreement is therefore also counted without it. A value “on a cluster” is a hybrid's on the slab, corrected to the named method on a cluster that is cut from it, and so isn't independent of that hybrid's. A search with twice the effort and another seed led DFT to a highest saddle or a product over 0.1 eV lower in 8 of 28 repeated cases (by up to 1.19 eV), and to another sort of outcome in 3. On bare oxides alone, it found a lower one in 4 of 7. "}], "members": [{"member": "GaF₃(01-12) at its fivefold site", "note": "F* + HCOOH → HCOO* + HF. H goes to a terminal F that isn't bonded to that Ga atom. A learned potential found a lower route with no saddle. Its own record lists a doubt.", "r²SCAN+rVV10": 1.28, "HSE06-D3(BJ)": 1.36, "rev-vdW-DF2": 1.22, "RPBE": 1.34, "ωB97M-V": 1.33}, {"member": "HfF₄(100)", "note": "F* + HCOOH → HCOO* + HF. H goes to a terminal F of the same Hf atom. In r²SCAN+rVV10 this path's own products lie 0.5 eV above the saddle. Its own record lists a doubt.", "r²SCAN+rVV10": 1.21, "HSE06-D3(BJ)": 1.31, "rev-vdW-DF2": 1.21, "RPBE": 1.31, "ωB97M-V": 1.26}, {"member": "InF₃(01-12)", "note": "F* + HCOOH → HCOO* + HF. H goes to a bridging F that isn't bonded to that In atom. In r²SCAN+rVV10 this path's own products lie 0.3 eV above the saddle. DFT also followed a path whose top lies 0.80 eV lower. Its own record lists a doubt. It counts from the gas bound at another site. ", "r²SCAN+rVV10": 1.0, "HSE06-D3(BJ)": 1.16, "rev-vdW-DF2": 0.99, "RPBE": 1.24, "ωB97M-V": 1.06}, {"member": "LaF₃(0001)", "note": "F* + HCOOH → HCOO* + HF. H goes to a bridging F that isn't bonded to that La atom. In r²SCAN+rVV10 this path's own products lie 0.5 eV above the saddle. Its own record lists a doubt. Its saddle is very loose, or another motion's.", "r²SCAN+rVV10": 0.48, "HSE06-D3(BJ)": 0.5, "rev-vdW-DF2": 0.52, "RPBE": 0.76, "ωB97M-V": 0.5}, {"member": "LiF(100)", "note": "F* + HCOOH → HCOO* + HF. H goes to a bridging F that isn't bonded to that Li atom. Once the gas had left, the ligand moved to another atom. The path rises with no saddle."}, {"member": "MgF₂(110)", "note": "F* + HCOOH → HCOO* + HF. H goes to a bridging F that isn't bonded to that Mg atom.", "r²SCAN+rVV10": 1.2, "HSE06-D3(BJ)": 1.29, "rev-vdW-DF2": 1.22, "RPBE": 1.42, "ωB97M-V": 1.15}, {"member": "ScF₃(100) at its fivefold site", "note": "F* + HCOOH → HCOO* + HF. H goes to a terminal F that isn't bonded to that Sc atom. In r²SCAN+rVV10 this path's own products lie 0.3 eV above the saddle.", "r²SCAN+rVV10": 0.83, "HSE06-D3(BJ)": 0.89, "rev-vdW-DF2": 0.85, "RPBE": 0.95, "ωB97M-V": 0.9}, {"member": "ZnF₂(110)", "note": "F* + HCOOH → HCOO* + HF. H goes to a bridging F that isn't bonded to that Zn atom. In r²SCAN+rVV10 this path's own products lie 0.4 eV above the saddle. Its own record lists a doubt.", "r²SCAN+rVV10": 0.83, "HSE06-D3(BJ)": 0.98, "rev-vdW-DF2": 0.86, "RPBE": 1.15, "ωB97M-V": 0.89}, {"member": "amorphous AlOF", "note": "F* + HCOOH → HCOO* + HF. H goes to a terminal F of the same Al atom. In r²SCAN+rVV10 this path's own products lie 1.1 eV above the saddle. No path was converged up to one of its minima, so a higher saddle may lie there. Other bonds have also changed by the path's end. Its path ends far above the lowest product."}, {"member": "amorphous Al₂O₃ with 7.2 F per nm²", "note": "F* + HCOOH → HCOO* + HF. H goes to a terminal F that isn't bonded to that Al atom. Once the gas had left, the ligand moved to another atom. It's on the prepared surface, which can rebuild to a lower form. The path rises with no saddle."}, {"member": "amorphous HfF₄", "note": "F* + HCOOH → HCOO* + HF. H goes to a bridging F that isn't bonded to that Hf atom. The path's last stretch only trades one F for another, and may not be needed. Its own record lists a doubt.", "r²SCAN+rVV10": 1.23, "HSE06-D3(BJ)": 1.32, "rev-vdW-DF2": 1.27, "RPBE": 1.6, "ωB97M-V": 1.28}, {"member": "amorphous HfO₂ with 6.7 F per nm²", "note": "F* + HCOOH → HCOO* + HF. H goes to a bridging F of the same Hf atom. In r²SCAN+rVV10 this path's own products lie 0.3 eV above the saddle. In r²SCAN+rVV10 another proposed path, which wasn't followed, has a saddle 0.3 eV lower. The whole face can rebuild to a lower form. Its starting surface lies 0.2 eV above its lowest form. Its own record lists a doubt. It counts from the gas bound at another site.", "r²SCAN+rVV10": 1.13, "HSE06-D3(BJ)": 1.22, "rev-vdW-DF2": 1.09, "RPBE": 1.18, "ωB97M-V": 1.15}, {"member": "amorphous SiO₂ with 4.1 F per nm²", "note": "F* + HCOOH → HCOO* + HF. H goes to a terminal F of the same Si atom. In r²SCAN+rVV10 this path's own products lie 0.1 eV above the saddle. It's on the prepared surface, which can rebuild to a lower form. Its own record lists a doubt.", "r²SCAN+rVV10": 1.03, "CCSD(T) on a cluster": 1.25, "HSE06-D3(BJ)": 1.09, "rev-vdW-DF2": 1.0, "RPBE": 0.94, "ωB97M-V": 1.14}, {"member": "fluorinated bixbyite In₂O₃(111), with 3.4 F per nm²", "note": "F* + HCOOH → HCOO* + HF. H goes to a bridging F that isn't bonded to that In atom. Once the gas had left, the ligand moved to another atom. No saddle was found on its path, and the barrier is unknown."}, {"member": "fluorinated monoclinic HfO₂(-111), with 18.3 F per nm²", "note": "F* + HCOOH → HCOO* + HF. H goes to a terminal F of the same Hf atom. In r²SCAN+rVV10 this path's own products lie 0.4 eV above the saddle. It's on the prepared surface, which can rebuild to a lower form. Its path's highest saddle is another motion's."}, {"member": "fluorinated monoclinic ZrO₂(-111), with 18.0 F per nm²", "note": "F* + HCOOH → HCOO* + HF. H goes to a terminal F of the same Zr atom. In r²SCAN+rVV10 this path's own products lie 0.6 eV above the saddle. It's on the prepared surface, which can rebuild to a lower form. Its own record lists a doubt.", "r²SCAN+rVV10": 0.82, "HSE06-D3(BJ)": 0.93, "rev-vdW-DF2": 0.83, "RPBE": 1.06, "ωB97M-V": 0.89}, {"member": "fluorinated wurtzite ZnO(10-10), with 11.9 F per nm²", "note": "F* + HCOOH → HCOO* + HF. H goes to a bridging F of the same Zn atom. In r²SCAN+rVV10 this path's own products lie 0.5 eV above the saddle. It's on the prepared surface, which can rebuild to a lower form. Its own record lists a doubt.", "r²SCAN+rVV10": 0.52, "HSE06-D3(BJ)": 0.6, "rev-vdW-DF2": 0.55, "RPBE": 0.72, "ωB97M-V": 0.61}, {"member": "fluorinated α-Al₂O₃(0001), with 10.2 F per nm²", "note": "F* + HCOOH → HCOO* + HF. H goes to a terminal F that isn't bonded to that Al atom. In r²SCAN+rVV10 this path's own products lie 0.1 eV above the saddle. It's on the prepared surface, which can rebuild to a lower form. Its own record lists a doubt.", "r²SCAN+rVV10": 1.23, "HSE06-D3(BJ)": 1.3, "rev-vdW-DF2": 1.21, "RPBE": 1.41, "ωB97M-V": 1.29}, {"member": "fluorinated α-Al₂O₃(0001), with 15.3 F per nm²", "note": "F* + HCOOH → HCOO* + HF. H goes to a bridging F that isn't bonded to that Al atom. Once the gas had left, the ligand moved to another atom. No saddle was found on its path, and the barrier is unknown."}, {"member": "fluorinated β-Ga₂O₃(010), with 11.6 F per nm²", "note": "F* + HCOOH → HCOO* + HF. H goes to a terminal F that isn't bonded to that Ga atom. It's on the prepared surface, which can rebuild to a lower form. Its own record lists a doubt. It counts from the gas bound at another site.", "r²SCAN+rVV10": 0.76, "HSE06-D3(BJ)": 0.76, "rev-vdW-DF2": 0.77, "RPBE": 0.72, "ωB97M-V": 0.87}, {"member": "α-AlF₃(01-12) at its fivefold site", "note": "F* + HCOOH → HCOO* + HF. H goes to a terminal F that isn't bonded to that Al atom. A learned potential found a lower route with no saddle. Its own record lists a doubt.", "r²SCAN+rVV10": 1.74, "HSE06-D3(BJ)": 1.78, "rev-vdW-DF2": 1.66, "RPBE": 1.75, "ωB97M-V": 1.74}, {"member": "α-AlF₃(01-12) at its sixfold site", "note": "F* + HCOOH → HCOO* + HF. H goes to a terminal F of the same Al atom. No saddle was found on its path, and the barrier is unknown."}, {"member": "α-AlF₃(01-12) with one added AlF₃ unit", "note": "F* + HCOOH → HCOO* + HF. H goes to a terminal F of the same Al atom. In r²SCAN+rVV10 this path's own products lie 0.5 eV above the saddle. No path was converged up to one of its minima, so a higher saddle may lie there. In r²SCAN+rVV10 another proposed path, which wasn't followed, has a saddle 0.6 eV lower. Its path ends far above the lowest product."}, {"member": "α-cristobalite SiO₂(101) with 4.9 F per nm²", "note": "F* + HCOOH → HCOO* + HF. H goes to a terminal F of the same Si atom. In r²SCAN+rVV10 this path's own products lie 0.2 eV above the saddle.", "r²SCAN+rVV10": 0.84, "CCSD(T) on a cluster": 1.0, "HSE06-D3(BJ)": 0.87, "rev-vdW-DF2": 0.79, "RPBE": 0.96, "ωB97M-V": 0.9}, {"member": "β-ZrF₄(-111)", "note": "F* + HCOOH → HCOO* + HF. H goes to a terminal F of the same Zr atom. In r²SCAN+rVV10 this path's own products lie 0.4 eV above the saddle. Its path's highest saddle is another motion's."}, {"member": "β-ZrF₄(100)", "note": "F* + HCOOH → HCOO* + HF. H goes to a terminal F of the same Zr atom. In r²SCAN+rVV10 this path's own products lie 0.5 eV above the saddle. Its own record lists a doubt.", "r²SCAN+rVV10": 1.16, "HSE06-D3(BJ)": 1.28, "rev-vdW-DF2": 1.17, "RPBE": 1.28, "ωB97M-V": 1.24}], "agreement": {"margin": 0.03, "all methods but RPBE and CCSD(T) on a cluster": {"on_each_member's_sign": {"agree": 17, "disagree": 0}, "on_each_pair's_order": {"agree": 107, "disagree": 3, "too_close_to_tell": 26}}, "all methods": {"on_each_member's_sign": {"agree": 17, "disagree": 0}, "on_each_pair's_order": {"agree": 99, "disagree": 11, "too_close_to_tell": 26}}, "HSE06-D3(BJ) against r²SCAN+rVV10": {"on_each_member's_sign": {"agree": 17, "disagree": 0}, "on_each_pair's_order": {"agree": 119, "disagree": 0, "too_close_to_tell": 17}, "mean_difference": 0.0794, "mean_absolute_difference_as_percent_of_the_mean_size": 7.8, "mean_absolute_difference_in_changes_between_members_as_percent_of_their_mean_size": 14.3}, "rev-vdW-DF2 against r²SCAN+rVV10": {"on_each_member's_sign": {"agree": 17, "disagree": 0}, "on_each_pair's_order": {"agree": 116, "disagree": 1, "too_close_to_tell": 19}, "mean_difference": -0.00471, "mean_absolute_difference_as_percent_of_the_mean_size": 2.9, "mean_absolute_difference_in_changes_between_members_as_percent_of_their_mean_size": 12.1}, "ωB97M-V against r²SCAN+rVV10": {"on_each_member's_sign": {"agree": 17, "disagree": 0}, "on_each_pair's_order": {"agree": 113, "disagree": 1, "too_close_to_tell": 22}, "mean_difference": 0.0535, "mean_absolute_difference_as_percent_of_the_mean_size": 5.8, "mean_absolute_difference_in_changes_between_members_as_percent_of_their_mean_size": 12.4}, "RPBE against r²SCAN+rVV10": {"on_each_member's_sign": {"agree": 17, "disagree": 0}, "on_each_pair's_order": {"agree": 108, "disagree": 8, "too_close_to_tell": 20}, "mean_difference": 0.147, "mean_absolute_difference_as_percent_of_the_mean_size": 16.0, "mean_absolute_difference_in_changes_between_members_as_percent_of_their_mean_size": 42.5}, "CCSD(T) on a cluster against r²SCAN+rVV10": {"on_each_member's_sign": {"agree": 2, "disagree": 0}, "on_each_pair's_order": {"agree": 1, "disagree": 0}, "mean_difference": 0.19, "mean_absolute_difference_as_percent_of_the_mean_size": 20.3, "mean_absolute_difference_in_changes_between_members_as_percent_of_their_mean_size": 31.6}}}, {"quantity": "the largest rise on the whole way from the reactants to the products, any desorption included, in eV", "methods_and_checks": [{"for": ["GaF₃(01-12) at its fivefold site", "HfF₄(100)", "InF₃(01-12)", "LaF₃(0001)", "LiF(100)", "MgF₂(110)", "ScF₃(100) at its fivefold site", "ZnF₂(110)", "amorphous AlOF", "amorphous Al₂O₃ with 7.2 F per nm²", "amorphous HfF₄", "amorphous HfO₂ with 6.7 F per nm²", "fluorinated bixbyite In₂O₃(111), with 3.4 F per nm²", "fluorinated monoclinic HfO₂(-111), with 18.3 F per nm²", "fluorinated monoclinic ZrO₂(-111), with 18.0 F per nm²", "fluorinated wurtzite ZnO(10-10), with 11.9 F per nm²", "fluorinated α-Al₂O₃(0001), with 10.2 F per nm²", "fluorinated α-Al₂O₃(0001), with 15.3 F per nm²", "fluorinated β-Ga₂O₃(010), with 11.6 F per nm²", "α-AlF₃(01-12) at its fivefold site", "α-AlF₃(01-12) at its sixfold site", "α-AlF₃(01-12) with one added AlF₃ unit", "β-ZrF₄(-111)", "β-ZrF₄(100)"], "about": "A model of a step in thermal atomic layer etching. Materials and reagents are varied systematically, so this pair needn't be a known or workable etch. A star marks what is bound to the surface. Each gas is the one written molecule, though some would condense or form dimers, as those of Al and Ga do strongly. Plane-wave PAW DFT on slabs in the DFT code, with no zero-point terms. A learned potential proposed the structures, r²SCAN+rVV10 converged them, and any other method is a single point on those. This sort missed our check against the temperatures at which chlorosilanes begin to exchange Cl for F on fluoride powders, which tests only an order. Over 14 cases, the path's highest point over the free reagent in r²SCAN+rVV10 put 16 of 22 like pairs (73%) in the measured order, where the mark was 75% and chance gives 50%. No other reagent or sort of surface was tested. Si(CH₃)₄, which doesn't react, lay above SiCl₄ on 5 of the 5 fluorides that have both values, where the mark was 5 of 6. No single step's measured barrier was found. RPBE has no dispersion term, so can put a state that dispersion binds, as it does a large adsorbed molecule, far too high. The methods' agreement is therefore also counted without it. A search with twice the effort and another seed led DFT to a highest saddle or a product over 0.1 eV lower in 8 of 28 repeated cases (by up to 1.19 eV), and to another sort of outcome in 3. On bare oxides alone, it found a lower one in 4 of 7. "}, {"for": ["amorphous SiO₂ with 4.1 F per nm²", "α-cristobalite SiO₂(101) with 4.9 F per nm²"], "about": "A model of a step in thermal atomic layer etching. Materials and reagents are varied systematically, so this pair needn't be a known or workable etch. A star marks what is bound to the surface. Each gas is the one written molecule, though some would condense or form dimers, as those of Al and Ga do strongly. Plane-wave PAW DFT on slabs in the DFT code, with no zero-point terms. A learned potential proposed the structures, r²SCAN+rVV10 converged them, and any other method is a single point on those. This sort missed our check against the temperatures at which chlorosilanes begin to exchange Cl for F on fluoride powders, which tests only an order. Over 14 cases, the path's highest point over the free reagent in r²SCAN+rVV10 put 16 of 22 like pairs (73%) in the measured order, where the mark was 75% and chance gives 50%. No other reagent or sort of surface was tested. Si(CH₃)₄, which doesn't react, lay above SiCl₄ on 5 of the 5 fluorides that have both values, where the mark was 5 of 6. No single step's measured barrier was found. RPBE has no dispersion term, so can put a state that dispersion binds, as it does a large adsorbed molecule, far too high. The methods' agreement is therefore also counted without it. A value “on a cluster” is a hybrid's on the slab, corrected to the named method on a cluster that is cut from it, and so isn't independent of that hybrid's. A search with twice the effort and another seed led DFT to a highest saddle or a product over 0.1 eV lower in 8 of 28 repeated cases (by up to 1.19 eV), and to another sort of outcome in 3. On bare oxides alone, it found a lower one in 4 of 7. "}], "members": [{"member": "GaF₃(01-12) at its fivefold site", "note": "F* + HCOOH → HCOO* + HF. H goes to a terminal F that isn't bonded to that Ga atom. A learned potential found a lower route with no saddle. Its own record lists a doubt.", "r²SCAN+rVV10": 1.48, "HSE06-D3(BJ)": 1.36, "rev-vdW-DF2": 1.22, "RPBE": 1.34, "ωB97M-V": 1.33}, {"member": "HfF₄(100)", "note": "F* + HCOOH → HCOO* + HF. H goes to a terminal F of the same Hf atom. In r²SCAN+rVV10 this path's own products lie 0.5 eV above the saddle. Its path ends far above the lowest product."}, {"member": "InF₃(01-12)", "note": "F* + HCOOH → HCOO* + HF. H goes to a bridging F that isn't bonded to that In atom. In r²SCAN+rVV10 this path's own products lie 0.3 eV above the saddle. DFT also followed a path whose top lies 0.80 eV lower. Its path ends far above the lowest product."}, {"member": "LaF₃(0001)", "note": "F* + HCOOH → HCOO* + HF. H goes to a bridging F that isn't bonded to that La atom. In r²SCAN+rVV10 this path's own products lie 0.5 eV above the saddle. Its own record lists a doubt.", "r²SCAN+rVV10": 1.02, "HSE06-D3(BJ)": 0.91, "rev-vdW-DF2": 0.93, "RPBE": 0.77, "ωB97M-V": 0.92}, {"member": "LiF(100)", "note": "F* + HCOOH → HCOO* + HF. H goes to a bridging F that isn't bonded to that Li atom. Once the gas had left, the ligand moved to another atom. The path was followed only to where the leaving halogen is still bonded to the surface, so a saddle may follow, and the rise may be larger. No saddle was found on its path. Its own record lists a doubt.", "r²SCAN+rVV10": 1.25, "HSE06-D3(BJ)": 1.16, "rev-vdW-DF2": 1.18, "RPBE": 1.03, "ωB97M-V": 1.16}, {"member": "MgF₂(110)", "note": "F* + HCOOH → HCOO* + HF. H goes to a bridging F that isn't bonded to that Mg atom.", "r²SCAN+rVV10": 1.29, "HSE06-D3(BJ)": 1.29, "rev-vdW-DF2": 1.22, "RPBE": 1.42, "ωB97M-V": 1.17}, {"member": "ScF₃(100) at its fivefold site", "note": "F* + HCOOH → HCOO* + HF. H goes to a terminal F that isn't bonded to that Sc atom. In r²SCAN+rVV10 this path's own products lie 0.3 eV above the saddle. In r²SCAN+rVV10 it is the leaving molecule's desorption (with any later settling of the surface), after the exchange, from the most strongly bound state that a separate search found, into which no path was calculated. Along the path alone it's 1.09 eV.", "r²SCAN+rVV10": 1.42, "HSE06-D3(BJ)": 1.28, "rev-vdW-DF2": 1.23, "RPBE": 0.95, "ωB97M-V": 1.36}, {"member": "ZnF₂(110)", "note": "F* + HCOOH → HCOO* + HF. H goes to a bridging F that isn't bonded to that Zn atom. In r²SCAN+rVV10 this path's own products lie 0.4 eV above the saddle. Its path ends far above the lowest product."}, {"member": "amorphous AlOF", "note": "F* + HCOOH → HCOO* + HF. H goes to a terminal F of the same Al atom. In r²SCAN+rVV10 this path's own products lie 1.1 eV above the saddle. No path was converged up to one of its minima, so a higher saddle may lie there. Other bonds have also changed by the path's end. Its path ends far above the lowest product."}, {"member": "amorphous Al₂O₃ with 7.2 F per nm²", "note": "F* + HCOOH → HCOO* + HF. H goes to a terminal F that isn't bonded to that Al atom. Once the gas had left, the ligand moved to another atom. It's on the prepared surface, which can rebuild to a lower form. Its path ends far above the lowest product."}, {"member": "amorphous HfF₄", "note": "F* + HCOOH → HCOO* + HF. H goes to a bridging F that isn't bonded to that Hf atom. The path's last stretch only trades one F for another, and may not be needed. Its own record lists a doubt.", "r²SCAN+rVV10": 1.31, "HSE06-D3(BJ)": 1.32, "rev-vdW-DF2": 1.27, "RPBE": 1.6, "ωB97M-V": 1.28}, {"member": "amorphous HfO₂ with 6.7 F per nm²", "note": "F* + HCOOH → HCOO* + HF. H goes to a bridging F of the same Hf atom. In r²SCAN+rVV10 this path's own products lie 0.3 eV above the saddle. In r²SCAN+rVV10 another proposed path, which wasn't followed, has a saddle 0.3 eV lower. The whole face can rebuild to a lower form. Its path ends far above the lowest product."}, {"member": "amorphous SiO₂ with 4.1 F per nm²", "note": "F* + HCOOH → HCOO* + HF. H goes to a terminal F of the same Si atom. In r²SCAN+rVV10 this path's own products lie 0.1 eV above the saddle. It's on the prepared surface, which can rebuild to a lower form. Its own record lists a doubt.", "r²SCAN+rVV10": 1.15, "CCSD(T) on a cluster": 1.25, "HSE06-D3(BJ)": 1.09, "rev-vdW-DF2": 1.01, "RPBE": 1.15, "ωB97M-V": 1.14}, {"member": "fluorinated bixbyite In₂O₃(111), with 3.4 F per nm²", "note": "F* + HCOOH → HCOO* + HF. H goes to a bridging F that isn't bonded to that In atom. Once the gas had left, the ligand moved to another atom. No saddle was found on its path, and the barrier is unknown."}, {"member": "fluorinated monoclinic HfO₂(-111), with 18.3 F per nm²", "note": "F* + HCOOH → HCOO* + HF. H goes to a terminal F of the same Hf atom. In r²SCAN+rVV10 this path's own products lie 0.4 eV above the saddle. It's on the prepared surface, which can rebuild to a lower form. Its path ends far above the lowest product."}, {"member": "fluorinated monoclinic ZrO₂(-111), with 18.0 F per nm²", "note": "F* + HCOOH → HCOO* + HF. H goes to a terminal F of the same Zr atom. In r²SCAN+rVV10 this path's own products lie 0.6 eV above the saddle. It's on the prepared surface, which can rebuild to a lower form. Its path ends far above the lowest product."}, {"member": "fluorinated wurtzite ZnO(10-10), with 11.9 F per nm²", "note": "F* + HCOOH → HCOO* + HF. H goes to a bridging F of the same Zn atom. In r²SCAN+rVV10 this path's own products lie 0.5 eV above the saddle. It's on the prepared surface, which can rebuild to a lower form. Its path ends far above the lowest product."}, {"member": "fluorinated α-Al₂O₃(0001), with 10.2 F per nm²", "note": "F* + HCOOH → HCOO* + HF. H goes to a terminal F that isn't bonded to that Al atom. In r²SCAN+rVV10 this path's own products lie 0.1 eV above the saddle. It's on the prepared surface, which can rebuild to a lower form. Its own record lists a doubt.", "r²SCAN+rVV10": 1.36, "HSE06-D3(BJ)": 1.3, "rev-vdW-DF2": 1.28, "RPBE": 1.41, "ωB97M-V": 1.29}, {"member": "fluorinated α-Al₂O₃(0001), with 15.3 F per nm²", "note": "F* + HCOOH → HCOO* + HF. H goes to a bridging F that isn't bonded to that Al atom. Once the gas had left, the ligand moved to another atom. No saddle was found on its path, and the barrier is unknown."}, {"member": "fluorinated β-Ga₂O₃(010), with 11.6 F per nm²", "note": "F* + HCOOH → HCOO* + HF. H goes to a terminal F that isn't bonded to that Ga atom. It's on the prepared surface, which can rebuild to a lower form. In r²SCAN+rVV10 it is the leaving molecule's desorption (with any later settling of the surface), after the exchange, from the most strongly bound state that a separate search found, into which no path was calculated. Along the path alone it's 0.91 eV. Its own record lists a doubt.", "r²SCAN+rVV10": 1.27, "HSE06-D3(BJ)": 1.08, "rev-vdW-DF2": 1.03, "RPBE": 0.72, "ωB97M-V": 1.13}, {"member": "α-AlF₃(01-12) at its fivefold site", "note": "F* + HCOOH → HCOO* + HF. H goes to a terminal F that isn't bonded to that Al atom. A learned potential found a lower route with no saddle. Its own record lists a doubt.", "r²SCAN+rVV10": 1.74, "HSE06-D3(BJ)": 1.78, "rev-vdW-DF2": 1.66, "RPBE": 1.75, "ωB97M-V": 1.74}, {"member": "α-AlF₃(01-12) at its sixfold site", "note": "F* + HCOOH → HCOO* + HF. H goes to a terminal F of the same Al atom. No saddle was found on its path, and the barrier is unknown."}, {"member": "α-AlF₃(01-12) with one added AlF₃ unit", "note": "F* + HCOOH → HCOO* + HF. H goes to a terminal F of the same Al atom. In r²SCAN+rVV10 this path's own products lie 0.5 eV above the saddle. No path was converged up to one of its minima, so a higher saddle may lie there. In r²SCAN+rVV10 another proposed path, which wasn't followed, has a saddle 0.6 eV lower. Its path ends far above the lowest product."}, {"member": "α-cristobalite SiO₂(101) with 4.9 F per nm²", "note": "F* + HCOOH → HCOO* + HF. H goes to a terminal F of the same Si atom. In r²SCAN+rVV10 this path's own products lie 0.2 eV above the saddle.", "r²SCAN+rVV10": 1.02, "CCSD(T) on a cluster": 1.0, "HSE06-D3(BJ)": 0.91, "rev-vdW-DF2": 0.9, "RPBE": 1.02, "ωB97M-V": 0.95}, {"member": "β-ZrF₄(-111)", "note": "F* + HCOOH → HCOO* + HF. H goes to a terminal F of the same Zr atom. In r²SCAN+rVV10 this path's own products lie 0.4 eV above the saddle. Its path ends far above the lowest product."}, {"member": "β-ZrF₄(100)", "note": "F* + HCOOH → HCOO* + HF. H goes to a terminal F of the same Zr atom. In r²SCAN+rVV10 this path's own products lie 0.5 eV above the saddle. Its path ends far above the lowest product."}], "agreement": {"margin": 0.03, "all methods but RPBE and CCSD(T) on a cluster": {"on_each_member's_sign": {"agree": 11, "disagree": 0}, "on_each_pair's_order": {"agree": 38, "disagree": 4, "too_close_to_tell": 13}}, "all methods": {"on_each_member's_sign": {"agree": 11, "disagree": 0}, "on_each_pair's_order": {"agree": 32, "disagree": 14, "too_close_to_tell": 9}}, "HSE06-D3(BJ) against r²SCAN+rVV10": {"on_each_member's_sign": {"agree": 11, "disagree": 0}, "on_each_pair's_order": {"agree": 45, "disagree": 1, "too_close_to_tell": 9}, "mean_difference": -0.0755, "mean_absolute_difference_as_percent_of_the_mean_size": 6.5, "mean_absolute_difference_in_changes_between_members_as_percent_of_their_mean_size": 34.7}, "rev-vdW-DF2 against r²SCAN+rVV10": {"on_each_member's_sign": {"agree": 11, "disagree": 0}, "on_each_pair's_order": {"agree": 42, "disagree": 4, "too_close_to_tell": 9}, "mean_difference": -0.125, "mean_absolute_difference_as_percent_of_the_mean_size": 9.6, "mean_absolute_difference_in_changes_between_members_as_percent_of_their_mean_size": 35.3}, "ωB97M-V against r²SCAN+rVV10": {"on_each_member's_sign": {"agree": 11, "disagree": 0}, "on_each_pair's_order": {"agree": 45, "disagree": 0, "too_close_to_tell": 10}, "mean_difference": -0.0764, "mean_absolute_difference_as_percent_of_the_mean_size": 5.9, "mean_absolute_difference_in_changes_between_members_as_percent_of_their_mean_size": 25.2}, "RPBE against r²SCAN+rVV10": {"on_each_member's_sign": {"agree": 11, "disagree": 0}, "on_each_pair's_order": {"agree": 35, "disagree": 14, "too_close_to_tell": 6}, "mean_difference": -0.105, "mean_absolute_difference_as_percent_of_the_mean_size": 14.7, "mean_absolute_difference_in_changes_between_members_as_percent_of_their_mean_size": 124.4}, "CCSD(T) on a cluster against r²SCAN+rVV10": {"on_each_member's_sign": {"agree": 2, "disagree": 0}, "on_each_pair's_order": {"agree": 1, "disagree": 0}, "mean_difference": 0.04, "mean_absolute_difference_as_percent_of_the_mean_size": 5.5, "mean_absolute_difference_in_changes_between_members_as_percent_of_their_mean_size": 92.3}}}, {"quantity": "the saddle's energy from the gas, in eV", "methods_and_checks": [{"for": ["GaF₃(01-12) at its fivefold site", "HfF₄(100)", "InF₃(01-12)", "LaF₃(0001)", "LiF(100)", "MgF₂(110)", "ScF₃(100) at its fivefold site", "ZnF₂(110)", "amorphous AlOF", "amorphous Al₂O₃ with 7.2 F per nm²", "amorphous HfF₄", "amorphous HfO₂ with 6.7 F per nm²", "fluorinated bixbyite In₂O₃(111), with 3.4 F per nm²", "fluorinated monoclinic HfO₂(-111), with 18.3 F per nm²", "fluorinated monoclinic ZrO₂(-111), with 18.0 F per nm²", "fluorinated wurtzite ZnO(10-10), with 11.9 F per nm²", "fluorinated α-Al₂O₃(0001), with 10.2 F per nm²", "fluorinated α-Al₂O₃(0001), with 15.3 F per nm²", "fluorinated β-Ga₂O₃(010), with 11.6 F per nm²", "α-AlF₃(01-12) at its fivefold site", "α-AlF₃(01-12) at its sixfold site", "α-AlF₃(01-12) with one added AlF₃ unit", "β-ZrF₄(-111)", "β-ZrF₄(100)"], "about": "A model of a step in thermal atomic layer etching. Materials and reagents are varied systematically, so this pair needn't be a known or workable etch. A star marks what is bound to the surface. Each gas is the one written molecule, though some would condense or form dimers, as those of Al and Ga do strongly. Plane-wave PAW DFT on slabs in the DFT code, with no zero-point terms. A learned potential proposed the structures, r²SCAN+rVV10 converged them, and any other method is a single point on those. This sort missed our check against the temperatures at which chlorosilanes begin to exchange Cl for F on fluoride powders, which tests only an order. Over 14 cases, the path's highest point over the free reagent in r²SCAN+rVV10 put 16 of 22 like pairs (73%) in the measured order, where the mark was 75% and chance gives 50%. No other reagent or sort of surface was tested. Si(CH₃)₄, which doesn't react, lay above SiCl₄ on 5 of the 5 fluorides that have both values, where the mark was 5 of 6. No single step's measured barrier was found. RPBE has no dispersion term, so can put a state that dispersion binds, as it does a large adsorbed molecule, far too high. The methods' agreement is therefore also counted without it. A search with twice the effort and another seed led DFT to a highest saddle or a product over 0.1 eV lower in 8 of 28 repeated cases (by up to 1.19 eV), and to another sort of outcome in 3. On bare oxides alone, it found a lower one in 4 of 7. "}, {"for": ["amorphous SiO₂ with 4.1 F per nm²", "α-cristobalite SiO₂(101) with 4.9 F per nm²"], "about": "A model of a step in thermal atomic layer etching. Materials and reagents are varied systematically, so this pair needn't be a known or workable etch. A star marks what is bound to the surface. Each gas is the one written molecule, though some would condense or form dimers, as those of Al and Ga do strongly. Plane-wave PAW DFT on slabs in the DFT code, with no zero-point terms. A learned potential proposed the structures, r²SCAN+rVV10 converged them, and any other method is a single point on those. This sort missed our check against the temperatures at which chlorosilanes begin to exchange Cl for F on fluoride powders, which tests only an order. Over 14 cases, the path's highest point over the free reagent in r²SCAN+rVV10 put 16 of 22 like pairs (73%) in the measured order, where the mark was 75% and chance gives 50%. No other reagent or sort of surface was tested. Si(CH₃)₄, which doesn't react, lay above SiCl₄ on 5 of the 5 fluorides that have both values, where the mark was 5 of 6. No single step's measured barrier was found. RPBE has no dispersion term, so can put a state that dispersion binds, as it does a large adsorbed molecule, far too high. The methods' agreement is therefore also counted without it. A value “on a cluster” is a hybrid's on the slab, corrected to the named method on a cluster that is cut from it, and so isn't independent of that hybrid's. A search with twice the effort and another seed led DFT to a highest saddle or a product over 0.1 eV lower in 8 of 28 repeated cases (by up to 1.19 eV), and to another sort of outcome in 3. On bare oxides alone, it found a lower one in 4 of 7. "}], "members": [{"member": "GaF₃(01-12) at its fivefold site", "note": "F* + HCOOH → HCOO* + HF. H goes to a terminal F that isn't bonded to that Ga atom. A learned potential found a lower route with no saddle. Its own record lists a doubt.", "r²SCAN+rVV10": -0.68, "HSE06-D3(BJ)": -0.42, "rev-vdW-DF2": -0.42, "RPBE": 0.44, "ωB97M-V": -0.57}, {"member": "HfF₄(100)", "note": "F* + HCOOH → HCOO* + HF. H goes to a terminal F of the same Hf atom. In r²SCAN+rVV10 this path's own products lie 0.5 eV above the saddle. Its own record lists a doubt.", "r²SCAN+rVV10": -0.51, "HSE06-D3(BJ)": -0.26, "rev-vdW-DF2": -0.24, "RPBE": 0.65, "ωB97M-V": -0.47}, {"member": "InF₃(01-12)", "note": "F* + HCOOH → HCOO* + HF. H goes to a bridging F that isn't bonded to that In atom. In r²SCAN+rVV10 this path's own products lie 0.3 eV above the saddle. DFT also followed a path whose top lies 0.80 eV lower. Its own record lists a doubt. ", "r²SCAN+rVV10": -0.19, "HSE06-D3(BJ)": 0.03, "rev-vdW-DF2": -0.08, "RPBE": 0.66, "ωB97M-V": -0.04}, {"member": "LaF₃(0001)", "note": "F* + HCOOH → HCOO* + HF. H goes to a bridging F that isn't bonded to that La atom. In r²SCAN+rVV10 this path's own products lie 0.5 eV above the saddle. Its own record lists a doubt. Its saddle is very loose, or another motion's.", "r²SCAN+rVV10": -0.54, "HSE06-D3(BJ)": -0.45, "rev-vdW-DF2": -0.35, "RPBE": 0.4, "ωB97M-V": -0.48}, {"member": "LiF(100)", "note": "F* + HCOOH → HCOO* + HF. H goes to a bridging F that isn't bonded to that Li atom. Once the gas had left, the ligand moved to another atom. The path rises with no saddle."}, {"member": "MgF₂(110)", "note": "F* + HCOOH → HCOO* + HF. H goes to a bridging F that isn't bonded to that Mg atom.", "r²SCAN+rVV10": -0.37, "HSE06-D3(BJ)": -0.21, "rev-vdW-DF2": -0.18, "RPBE": 0.54, "ωB97M-V": -0.34}, {"member": "ScF₃(100) at its fivefold site", "note": "F* + HCOOH → HCOO* + HF. H goes to a terminal F that isn't bonded to that Sc atom. In r²SCAN+rVV10 this path's own products lie 0.3 eV above the saddle.", "r²SCAN+rVV10": -1.01, "HSE06-D3(BJ)": -0.87, "rev-vdW-DF2": -0.77, "RPBE": -0.06, "ωB97M-V": -0.94}, {"member": "ZnF₂(110)", "note": "F* + HCOOH → HCOO* + HF. H goes to a bridging F that isn't bonded to that Zn atom. In r²SCAN+rVV10 this path's own products lie 0.4 eV above the saddle. Its own record lists a doubt.", "r²SCAN+rVV10": -0.61, "HSE06-D3(BJ)": -0.34, "rev-vdW-DF2": -0.36, "RPBE": 0.51, "ωB97M-V": -0.45}, {"member": "amorphous AlOF", "note": "F* + HCOOH → HCOO* + HF. H goes to a terminal F of the same Al atom. In r²SCAN+rVV10 this path's own products lie 1.1 eV above the saddle. No path was converged up to one of its minima, so a higher saddle may lie there. Other bonds have also changed by the path's end. Its path ends far above the lowest product."}, {"member": "amorphous Al₂O₃ with 7.2 F per nm²", "note": "F* + HCOOH → HCOO* + HF. H goes to a terminal F that isn't bonded to that Al atom. Once the gas had left, the ligand moved to another atom. It's on the prepared surface, which can rebuild to a lower form. The path rises with no saddle."}, {"member": "amorphous HfF₄", "note": "F* + HCOOH → HCOO* + HF. H goes to a bridging F that isn't bonded to that Hf atom. The path's last stretch only trades one F for another, and may not be needed. Its own record lists a doubt.", "r²SCAN+rVV10": -0.42, "HSE06-D3(BJ)": -0.18, "rev-vdW-DF2": -0.11, "RPBE": 0.97, "ωB97M-V": -0.33}, {"member": "amorphous HfO₂ with 6.7 F per nm²", "note": "F* + HCOOH → HCOO* + HF. H goes to a bridging F of the same Hf atom. In r²SCAN+rVV10 this path's own products lie 0.3 eV above the saddle. In r²SCAN+rVV10 another proposed path, which wasn't followed, has a saddle 0.3 eV lower. The whole face can rebuild to a lower form. Its starting surface lies 0.2 eV above its lowest form. Its own record lists a doubt.", "r²SCAN+rVV10": -0.36, "HSE06-D3(BJ)": -0.22, "rev-vdW-DF2": -0.2, "RPBE": 0.43, "ωB97M-V": -0.28}, {"member": "amorphous SiO₂ with 4.1 F per nm²", "note": "F* + HCOOH → HCOO* + HF. H goes to a terminal F of the same Si atom. In r²SCAN+rVV10 this path's own products lie 0.1 eV above the saddle. It's on the prepared surface, which can rebuild to a lower form. Its own record lists a doubt.", "r²SCAN+rVV10": 0.44, "CCSD(T) on a cluster": 0.66, "HSE06-D3(BJ)": 0.57, "rev-vdW-DF2": 0.54, "RPBE": 1.15, "ωB97M-V": 0.54}, {"member": "fluorinated bixbyite In₂O₃(111), with 3.4 F per nm²", "note": "F* + HCOOH → HCOO* + HF. H goes to a bridging F that isn't bonded to that In atom. Once the gas had left, the ligand moved to another atom. No saddle was found on its path, and the barrier is unknown."}, {"member": "fluorinated monoclinic HfO₂(-111), with 18.3 F per nm²", "note": "F* + HCOOH → HCOO* + HF. H goes to a terminal F of the same Hf atom. In r²SCAN+rVV10 this path's own products lie 0.4 eV above the saddle. It's on the prepared surface, which can rebuild to a lower form. Its path's highest saddle is another motion's."}, {"member": "fluorinated monoclinic ZrO₂(-111), with 18.0 F per nm²", "note": "F* + HCOOH → HCOO* + HF. H goes to a terminal F of the same Zr atom. In r²SCAN+rVV10 this path's own products lie 0.6 eV above the saddle. It's on the prepared surface, which can rebuild to a lower form. Its own record lists a doubt.", "r²SCAN+rVV10": -0.41, "HSE06-D3(BJ)": -0.3, "rev-vdW-DF2": -0.19, "RPBE": 0.85, "ωB97M-V": -0.35}, {"member": "fluorinated wurtzite ZnO(10-10), with 11.9 F per nm²", "note": "F* + HCOOH → HCOO* + HF. H goes to a bridging F of the same Zn atom. In r²SCAN+rVV10 this path's own products lie 0.5 eV above the saddle. It's on the prepared surface, which can rebuild to a lower form. Its own record lists a doubt.", "r²SCAN+rVV10": -0.67, "HSE06-D3(BJ)": -0.42, "rev-vdW-DF2": -0.37, "RPBE": 0.56, "ωB97M-V": -0.51}, {"member": "fluorinated α-Al₂O₃(0001), with 10.2 F per nm²", "note": "F* + HCOOH → HCOO* + HF. H goes to a terminal F that isn't bonded to that Al atom. In r²SCAN+rVV10 this path's own products lie 0.1 eV above the saddle. It's on the prepared surface, which can rebuild to a lower form. Its own record lists a doubt.", "r²SCAN+rVV10": -0.5, "HSE06-D3(BJ)": -0.32, "rev-vdW-DF2": -0.28, "RPBE": 0.54, "ωB97M-V": -0.4}, {"member": "fluorinated α-Al₂O₃(0001), with 15.3 F per nm²", "note": "F* + HCOOH → HCOO* + HF. H goes to a bridging F that isn't bonded to that Al atom. Once the gas had left, the ligand moved to another atom. No saddle was found on its path, and the barrier is unknown."}, {"member": "fluorinated β-Ga₂O₃(010), with 11.6 F per nm²", "note": "F* + HCOOH → HCOO* + HF. H goes to a terminal F that isn't bonded to that Ga atom. It's on the prepared surface, which can rebuild to a lower form. Its own record lists a doubt.", "r²SCAN+rVV10": -0.92, "HSE06-D3(BJ)": -0.75, "rev-vdW-DF2": -0.65, "RPBE": 0.08, "ωB97M-V": -0.76}, {"member": "α-AlF₃(01-12) at its fivefold site", "note": "F* + HCOOH → HCOO* + HF. H goes to a terminal F that isn't bonded to that Al atom. A learned potential found a lower route with no saddle. Its own record lists a doubt.", "r²SCAN+rVV10": -0.44, "HSE06-D3(BJ)": -0.24, "rev-vdW-DF2": -0.23, "RPBE": 0.58, "ωB97M-V": -0.35}, {"member": "α-AlF₃(01-12) at its sixfold site", "note": "F* + HCOOH → HCOO* + HF. H goes to a terminal F of the same Al atom. No saddle was found on its path, and the barrier is unknown."}, {"member": "α-AlF₃(01-12) with one added AlF₃ unit", "note": "F* + HCOOH → HCOO* + HF. H goes to a terminal F of the same Al atom. In r²SCAN+rVV10 this path's own products lie 0.5 eV above the saddle. No path was converged up to one of its minima, so a higher saddle may lie there. In r²SCAN+rVV10 another proposed path, which wasn't followed, has a saddle 0.6 eV lower. Its path ends far above the lowest product."}, {"member": "α-cristobalite SiO₂(101) with 4.9 F per nm²", "note": "F* + HCOOH → HCOO* + HF. H goes to a terminal F of the same Si atom. In r²SCAN+rVV10 this path's own products lie 0.2 eV above the saddle.", "r²SCAN+rVV10": 0.39, "CCSD(T) on a cluster": 0.58, "HSE06-D3(BJ)": 0.47, "rev-vdW-DF2": 0.44, "RPBE": 1.02, "ωB97M-V": 0.46}, {"member": "β-ZrF₄(-111)", "note": "F* + HCOOH → HCOO* + HF. H goes to a terminal F of the same Zr atom. In r²SCAN+rVV10 this path's own products lie 0.4 eV above the saddle. Its path's highest saddle is another motion's."}, {"member": "β-ZrF₄(100)", "note": "F* + HCOOH → HCOO* + HF. H goes to a terminal F of the same Zr atom. In r²SCAN+rVV10 this path's own products lie 0.5 eV above the saddle. Its own record lists a doubt.", "r²SCAN+rVV10": -0.42, "HSE06-D3(BJ)": -0.16, "rev-vdW-DF2": -0.16, "RPBE": 0.74, "ωB97M-V": -0.34}], "agreement": {"margin": 0.03, "all methods but RPBE and CCSD(T) on a cluster": {"on_each_member's_sign": {"agree": 16, "disagree": 0, "too_close_to_tell": 1}, "on_each_pair's_order": {"agree": 108, "disagree": 8, "too_close_to_tell": 20}}, "all methods": {"on_each_member's_sign": {"agree": 3, "disagree": 14}, "on_each_pair's_order": {"agree": 93, "disagree": 26, "too_close_to_tell": 17}}, "HSE06-D3(BJ) against r²SCAN+rVV10": {"on_each_member's_sign": {"agree": 16, "disagree": 0, "too_close_to_tell": 1}, "on_each_pair's_order": {"agree": 113, "disagree": 5, "too_close_to_tell": 18}, "mean_difference": 0.185, "mean_absolute_difference_as_percent_of_the_mean_size": 35.5, "mean_absolute_difference_in_changes_between_members_as_percent_of_their_mean_size": 19.0}, "rev-vdW-DF2 against r²SCAN+rVV10": {"on_each_member's_sign": {"agree": 17, "disagree": 0}, "on_each_pair's_order": {"agree": 114, "disagree": 3, "too_close_to_tell": 19}, "mean_difference": 0.212, "mean_absolute_difference_as_percent_of_the_mean_size": 40.7, "mean_absolute_difference_in_changes_between_members_as_percent_of_their_mean_size": 20.8}, "ωB97M-V against r²SCAN+rVV10": {"on_each_member's_sign": {"agree": 17, "disagree": 0}, "on_each_pair's_order": {"agree": 119, "disagree": 0, "too_close_to_tell": 17}, "mean_difference": 0.0947, "mean_absolute_difference_as_percent_of_the_mean_size": 18.1, "mean_absolute_difference_in_changes_between_members_as_percent_of_their_mean_size": 12.0}, "RPBE against r²SCAN+rVV10": {"on_each_member's_sign": {"agree": 3, "disagree": 14}, "on_each_pair's_order": {"agree": 96, "disagree": 21, "too_close_to_tell": 19}, "mean_difference": 1.02, "mean_absolute_difference_as_percent_of_the_mean_size": 194.6, "mean_absolute_difference_in_changes_between_members_as_percent_of_their_mean_size": 59.7}, "CCSD(T) on a cluster against r²SCAN+rVV10": {"on_each_member's_sign": {"agree": 2, "disagree": 0}, "on_each_pair's_order": {"agree": 1, "disagree": 0}, "mean_difference": 0.205, "mean_absolute_difference_as_percent_of_the_mean_size": 49.4, "mean_absolute_difference_in_changes_between_members_as_percent_of_their_mean_size": 60.0}}}, {"quantity": "the adsorption energy, in eV", "methods_and_checks": [{"for": ["GaF₃(01-12) at its fivefold site", "HfF₄(100)", "InF₃(01-12)", "LaF₃(0001)", "LiF(100)", "MgF₂(110)", "ScF₃(100) at its fivefold site", "ZnF₂(110)", "amorphous AlOF", "amorphous Al₂O₃ with 7.2 F per nm²", "amorphous HfF₄", "amorphous HfO₂ with 6.7 F per nm²", "fluorinated bixbyite In₂O₃(111), with 3.4 F per nm²", "fluorinated monoclinic HfO₂(-111), with 18.3 F per nm²", "fluorinated monoclinic ZrO₂(-111), with 18.0 F per nm²", "fluorinated wurtzite ZnO(10-10), with 11.9 F per nm²", "fluorinated α-Al₂O₃(0001), with 10.2 F per nm²", "fluorinated α-Al₂O₃(0001), with 15.3 F per nm²", "fluorinated β-Ga₂O₃(010), with 11.6 F per nm²", "α-AlF₃(01-12) at its fivefold site", "α-AlF₃(01-12) at its sixfold site", "α-AlF₃(01-12) with one added AlF₃ unit", "β-ZrF₄(-111)", "β-ZrF₄(100)"], "about": "A model of a step in thermal atomic layer etching. Materials and reagents are varied systematically, so this pair needn't be a known or workable etch. A star marks what is bound to the surface. Each gas is the one written molecule, though some would condense or form dimers, as those of Al and Ga do strongly. Plane-wave PAW DFT on slabs in the DFT code, with no zero-point terms. A learned potential proposed the structures, r²SCAN+rVV10 converged them, and any other method is a single point on those. This sort missed our check against the temperatures at which chlorosilanes begin to exchange Cl for F on fluoride powders, which tests only an order. Over 14 cases, the path's highest point over the free reagent in r²SCAN+rVV10 put 16 of 22 like pairs (73%) in the measured order, where the mark was 75% and chance gives 50%. No other reagent or sort of surface was tested. Si(CH₃)₄, which doesn't react, lay above SiCl₄ on 5 of the 5 fluorides that have both values, where the mark was 5 of 6. No single step's measured barrier was found. RPBE has no dispersion term, so can put a state that dispersion binds, as it does a large adsorbed molecule, far too high. The methods' agreement is therefore also counted without it. A search with twice the effort and another seed led DFT to a highest saddle or a product over 0.1 eV lower in 8 of 28 repeated cases (by up to 1.19 eV), and to another sort of outcome in 3. On bare oxides alone, it found a lower one in 4 of 7. "}, {"for": ["amorphous SiO₂ with 4.1 F per nm²", "α-cristobalite SiO₂(101) with 4.9 F per nm²"], "about": "A model of a step in thermal atomic layer etching. Materials and reagents are varied systematically, so this pair needn't be a known or workable etch. A star marks what is bound to the surface. Each gas is the one written molecule, though some would condense or form dimers, as those of Al and Ga do strongly. Plane-wave PAW DFT on slabs in the DFT code, with no zero-point terms. A learned potential proposed the structures, r²SCAN+rVV10 converged them, and any other method is a single point on those. This sort missed our check against the temperatures at which chlorosilanes begin to exchange Cl for F on fluoride powders, which tests only an order. Over 14 cases, the path's highest point over the free reagent in r²SCAN+rVV10 put 16 of 22 like pairs (73%) in the measured order, where the mark was 75% and chance gives 50%. No other reagent or sort of surface was tested. Si(CH₃)₄, which doesn't react, lay above SiCl₄ on 5 of the 5 fluorides that have both values, where the mark was 5 of 6. No single step's measured barrier was found. RPBE has no dispersion term, so can put a state that dispersion binds, as it does a large adsorbed molecule, far too high. The methods' agreement is therefore also counted without it. A value “on a cluster” is a hybrid's on the slab, corrected to the named method on a cluster that is cut from it, and so isn't independent of that hybrid's. A search with twice the effort and another seed led DFT to a highest saddle or a product over 0.1 eV lower in 8 of 28 repeated cases (by up to 1.19 eV), and to another sort of outcome in 3. On bare oxides alone, it found a lower one in 4 of 7. "}], "members": [{"member": "GaF₃(01-12) at its fivefold site", "note": "F* + HCOOH → HCOO* + HF. Its own record lists a doubt.", "r²SCAN+rVV10": -1.96, "HSE06-D3(BJ)": -1.77, "rev-vdW-DF2": -1.64, "RPBE": -0.9, "ωB97M-V": -1.9}, {"member": "HfF₄(100)", "note": "F* + HCOOH → HCOO* + HF. Its own record lists a doubt.", "r²SCAN+rVV10": -1.72, "HSE06-D3(BJ)": -1.57, "rev-vdW-DF2": -1.45, "RPBE": -0.66, "ωB97M-V": -1.73}, {"member": "InF₃(01-12)", "note": "F* + HCOOH → HCOO* + HF. Its own record lists a doubt.", "r²SCAN+rVV10": -1.19, "HSE06-D3(BJ)": -1.13, "rev-vdW-DF2": -1.07, "RPBE": -0.58, "ωB97M-V": -1.1}, {"member": "LaF₃(0001)", "note": "F* + HCOOH → HCOO* + HF. Its own record lists a doubt.", "r²SCAN+rVV10": -1.02, "HSE06-D3(BJ)": -0.96, "rev-vdW-DF2": -0.87, "RPBE": -0.35, "ωB97M-V": -0.98}, {"member": "LiF(100)", "note": "F* + HCOOH → HCOO* + HF. Once the gas had left, the ligand moved to another atom. Its own record lists a doubt.", "r²SCAN+rVV10": -0.66, "HSE06-D3(BJ)": -0.67, "rev-vdW-DF2": -0.56, "RPBE": -0.19, "ωB97M-V": -0.58}, {"member": "MgF₂(110)", "note": "F* + HCOOH → HCOO* + HF.", "r²SCAN+rVV10": -1.57, "HSE06-D3(BJ)": -1.5, "rev-vdW-DF2": -1.4, "RPBE": -0.88, "ωB97M-V": -1.49}, {"member": "ScF₃(100) at its fivefold site", "note": "F* + HCOOH → HCOO* + HF.", "r²SCAN+rVV10": -1.84, "HSE06-D3(BJ)": -1.76, "rev-vdW-DF2": -1.62, "RPBE": -1.01, "ωB97M-V": -1.84}, {"member": "ZnF₂(110)", "note": "F* + HCOOH → HCOO* + HF. Its own record lists a doubt.", "r²SCAN+rVV10": -1.45, "HSE06-D3(BJ)": -1.32, "rev-vdW-DF2": -1.22, "RPBE": -0.63, "ωB97M-V": -1.34}, {"member": "amorphous AlOF", "note": "F* + HCOOH → HCOO* + HF. Its starting surface lies 0.2 eV above its lowest form. Its own record lists a doubt.", "r²SCAN+rVV10": -1.99, "HSE06-D3(BJ)": -1.87, "rev-vdW-DF2": -1.86, "RPBE": -1.37, "ωB97M-V": -1.93}, {"member": "amorphous Al₂O₃ with 7.2 F per nm²", "note": "F* + HCOOH → HCOO* + HF. Once the gas had left, the ligand moved to another atom. It's on the prepared surface, which can rebuild to a lower form. Its own record lists a doubt. In the adsorbed complex one of the surface's O atoms has also moved to another Al. ", "r²SCAN+rVV10": -1.78, "HSE06-D3(BJ)": -1.71, "rev-vdW-DF2": -1.54, "RPBE": -0.91, "ωB97M-V": -1.71}, {"member": "amorphous HfF₄", "note": "F* + HCOOH → HCOO* + HF. Its own record lists a doubt.", "r²SCAN+rVV10": -1.65, "HSE06-D3(BJ)": -1.49, "rev-vdW-DF2": -1.38, "RPBE": -0.63, "ωB97M-V": -1.61}, {"member": "amorphous HfO₂ with 6.7 F per nm²", "note": "F* + HCOOH → HCOO* + HF. The whole face can rebuild to a lower form. Its starting surface lies 0.2 eV above its lowest form. Its own record lists a doubt.", "r²SCAN+rVV10": -1.5, "HSE06-D3(BJ)": -1.44, "rev-vdW-DF2": -1.29, "RPBE": -0.75, "ωB97M-V": -1.43}, {"member": "amorphous SiO₂ with 4.1 F per nm²", "note": "F* + HCOOH → HCOO* + HF. It's on the prepared surface, which can rebuild to a lower form. Its own record lists a doubt.", "r²SCAN+rVV10": -0.59, "CCSD(T) on a cluster": -0.59, "HSE06-D3(BJ)": -0.52, "rev-vdW-DF2": -0.47, "RPBE": 0.21, "ωB97M-V": -0.6}, {"member": "fluorinated bixbyite In₂O₃(111), with 3.4 F per nm²", "note": "F* + HCOOH → HCOO* + HF. Once the gas had left, the ligand moved to another atom. Its own record lists a doubt.", "r²SCAN+rVV10": -1.35, "HSE06-D3(BJ)": -1.33, "rev-vdW-DF2": -1.15, "RPBE": -0.6, "ωB97M-V": -1.29}, {"member": "fluorinated monoclinic HfO₂(-111), with 18.3 F per nm²", "note": "F* + HCOOH → HCOO* + HF. It's on the prepared surface, which can rebuild to a lower form. Its own record lists a doubt.", "r²SCAN+rVV10": -1.29, "HSE06-D3(BJ)": -1.25, "rev-vdW-DF2": -1.04, "RPBE": -0.2, "ωB97M-V": -1.28}, {"member": "fluorinated monoclinic ZrO₂(-111), with 18.0 F per nm²", "note": "F* + HCOOH → HCOO* + HF. It's on the prepared surface, which can rebuild to a lower form. Its own record lists a doubt.", "r²SCAN+rVV10": -1.23, "HSE06-D3(BJ)": -1.23, "rev-vdW-DF2": -1.02, "RPBE": -0.21, "ωB97M-V": -1.24}, {"member": "fluorinated wurtzite ZnO(10-10), with 11.9 F per nm²", "note": "F* + HCOOH → HCOO* + HF. It's on the prepared surface, which can rebuild to a lower form. Its own record lists a doubt.", "r²SCAN+rVV10": -1.19, "HSE06-D3(BJ)": -1.02, "rev-vdW-DF2": -0.92, "RPBE": -0.16, "ωB97M-V": -1.12}, {"member": "fluorinated α-Al₂O₃(0001), with 10.2 F per nm²", "note": "F* + HCOOH → HCOO* + HF. It's on the prepared surface, which can rebuild to a lower form. Its own record lists a doubt.", "r²SCAN+rVV10": -1.73, "HSE06-D3(BJ)": -1.62, "rev-vdW-DF2": -1.5, "RPBE": -0.87, "ωB97M-V": -1.7}, {"member": "fluorinated α-Al₂O₃(0001), with 15.3 F per nm²", "note": "F* + HCOOH → HCOO* + HF. Once the gas had left, the ligand moved to another atom. Its own record lists a doubt.", "r²SCAN+rVV10": -0.28, "HSE06-D3(BJ)": -0.26, "rev-vdW-DF2": -0.21, "RPBE": 0.09, "ωB97M-V": -0.27}, {"member": "fluorinated β-Ga₂O₃(010), with 11.6 F per nm²", "note": "F* + HCOOH → HCOO* + HF. It's on the prepared surface, which can rebuild to a lower form. Its own record lists a doubt.", "r²SCAN+rVV10": -1.68, "HSE06-D3(BJ)": -1.51, "rev-vdW-DF2": -1.42, "RPBE": -0.64, "ωB97M-V": -1.64}, {"member": "α-AlF₃(01-12) at its fivefold site", "note": "F* + HCOOH → HCOO* + HF. Its own record lists a doubt.", "r²SCAN+rVV10": -2.17, "HSE06-D3(BJ)": -2.02, "rev-vdW-DF2": -1.89, "RPBE": -1.16, "ωB97M-V": -2.1}, {"member": "α-AlF₃(01-12) at its sixfold site", "note": "F* + HCOOH → HCOO* + HF.", "r²SCAN+rVV10": -2.17, "HSE06-D3(BJ)": -2.02, "rev-vdW-DF2": -1.89, "RPBE": -1.16, "ωB97M-V": -2.1}, {"member": "α-AlF₃(01-12) with one added AlF₃ unit", "note": "F* + HCOOH → HCOO* + HF. Its own record lists a doubt.", "r²SCAN+rVV10": -2.16, "HSE06-D3(BJ)": -2.01, "rev-vdW-DF2": -1.88, "RPBE": -1.15, "ωB97M-V": -2.09}, {"member": "α-cristobalite SiO₂(101) with 4.9 F per nm²", "note": "F* + HCOOH → HCOO* + HF.", "r²SCAN+rVV10": -0.45, "CCSD(T) on a cluster": -0.42, "HSE06-D3(BJ)": -0.4, "rev-vdW-DF2": -0.35, "RPBE": 0.05, "ωB97M-V": -0.44}, {"member": "β-ZrF₄(-111)", "note": "F* + HCOOH → HCOO* + HF. Its own record lists a doubt.", "r²SCAN+rVV10": -1.28, "HSE06-D3(BJ)": -1.14, "rev-vdW-DF2": -1.03, "RPBE": -0.2, "ωB97M-V": -1.27}, {"member": "β-ZrF₄(100)", "note": "F* + HCOOH → HCOO* + HF. Its own record lists a doubt.", "r²SCAN+rVV10": -1.58, "HSE06-D3(BJ)": -1.44, "rev-vdW-DF2": -1.32, "RPBE": -0.53, "ωB97M-V": -1.58}], "agreement": {"margin": 0.03, "all methods but RPBE and CCSD(T) on a cluster": {"on_each_member's_sign": {"agree": 26, "disagree": 0}, "on_each_pair's_order": {"agree": 296, "disagree": 4, "too_close_to_tell": 25}}, "all methods": {"on_each_member's_sign": {"agree": 23, "disagree": 3}, "on_each_pair's_order": {"agree": 268, "disagree": 25, "too_close_to_tell": 32}}, "HSE06-D3(BJ) against r²SCAN+rVV10": {"on_each_member's_sign": {"agree": 26, "disagree": 0}, "on_each_pair's_order": {"agree": 308, "disagree": 1, "too_close_to_tell": 16}, "mean_difference": 0.0969, "mean_absolute_difference_as_percent_of_the_mean_size": 6.8, "mean_absolute_difference_in_changes_between_members_as_percent_of_their_mean_size": 11.4}, "rev-vdW-DF2 against r²SCAN+rVV10": {"on_each_member's_sign": {"agree": 26, "disagree": 0}, "on_each_pair's_order": {"agree": 303, "disagree": 2, "too_close_to_tell": 20}, "mean_difference": 0.211, "mean_absolute_difference_as_percent_of_the_mean_size": 14.6, "mean_absolute_difference_in_changes_between_members_as_percent_of_their_mean_size": 13.2}, "ωB97M-V against r²SCAN+rVV10": {"on_each_member's_sign": {"agree": 26, "disagree": 0}, "on_each_pair's_order": {"agree": 309, "disagree": 0, "too_close_to_tell": 16}, "mean_difference": 0.0431, "mean_absolute_difference_as_percent_of_the_mean_size": 3.1, "mean_absolute_difference_in_changes_between_members_as_percent_of_their_mean_size": 6.9}, "RPBE against r²SCAN+rVV10": {"on_each_member's_sign": {"agree": 23, "disagree": 3}, "on_each_pair's_order": {"agree": 274, "disagree": 23, "too_close_to_tell": 28}, "mean_difference": 0.85, "mean_absolute_difference_as_percent_of_the_mean_size": 58.9, "mean_absolute_difference_in_changes_between_members_as_percent_of_their_mean_size": 40.5}, "CCSD(T) on a cluster against r²SCAN+rVV10": {"on_each_member's_sign": {"agree": 2, "disagree": 0}, "on_each_pair's_order": {"agree": 1, "disagree": 0}, "mean_difference": 0.015, "mean_absolute_difference_as_percent_of_the_mean_size": 2.9, "mean_absolute_difference_in_changes_between_members_as_percent_of_their_mean_size": 21.4}}}, {"quantity": "the reaction energy, in eV", "methods_and_checks": [{"for": ["GaF₃(01-12) at its fivefold site", "HfF₄(100)", "InF₃(01-12)", "LaF₃(0001)", "LiF(100)", "MgF₂(110)", "ScF₃(100) at its fivefold site", "ZnF₂(110)", "amorphous AlOF", "amorphous Al₂O₃ with 7.2 F per nm²", "amorphous HfF₄", "amorphous HfO₂ with 6.7 F per nm²", "fluorinated bixbyite In₂O₃(111), with 3.4 F per nm²", "fluorinated monoclinic HfO₂(-111), with 18.3 F per nm²", "fluorinated monoclinic ZrO₂(-111), with 18.0 F per nm²", "fluorinated wurtzite ZnO(10-10), with 11.9 F per nm²", "fluorinated α-Al₂O₃(0001), with 10.2 F per nm²", "fluorinated α-Al₂O₃(0001), with 15.3 F per nm²", "fluorinated β-Ga₂O₃(010), with 11.6 F per nm²", "α-AlF₃(01-12) at its fivefold site", "α-AlF₃(01-12) at its sixfold site", "α-AlF₃(01-12) with one added AlF₃ unit", "β-ZrF₄(-111)", "β-ZrF₄(100)"], "about": "A model of a step in thermal atomic layer etching. Materials and reagents are varied systematically, so this pair needn't be a known or workable etch. A star marks what is bound to the surface. Each gas is the one written molecule, though some would condense or form dimers, as those of Al and Ga do strongly. Plane-wave PAW DFT on slabs in the DFT code, with no zero-point terms. A learned potential proposed the structures, r²SCAN+rVV10 converged them, and any other method is a single point on those. This sort missed our check against the temperatures at which chlorosilanes begin to exchange Cl for F on fluoride powders, which tests only an order. Over 14 cases, the path's highest point over the free reagent in r²SCAN+rVV10 put 16 of 22 like pairs (73%) in the measured order, where the mark was 75% and chance gives 50%. No other reagent or sort of surface was tested. Si(CH₃)₄, which doesn't react, lay above SiCl₄ on 5 of the 5 fluorides that have both values, where the mark was 5 of 6. No single step's measured barrier was found. RPBE has no dispersion term, so can put a state that dispersion binds, as it does a large adsorbed molecule, far too high. The methods' agreement is therefore also counted without it. A search with twice the effort and another seed led DFT to a highest saddle or a product over 0.1 eV lower in 8 of 28 repeated cases (by up to 1.19 eV), and to another sort of outcome in 3. On bare oxides alone, it found a lower one in 4 of 7. "}, {"for": ["amorphous SiO₂ with 4.1 F per nm²", "α-cristobalite SiO₂(101) with 4.9 F per nm²"], "about": "A model of a step in thermal atomic layer etching. Materials and reagents are varied systematically, so this pair needn't be a known or workable etch. A star marks what is bound to the surface. Each gas is the one written molecule, though some would condense or form dimers, as those of Al and Ga do strongly. Plane-wave PAW DFT on slabs in the DFT code, with no zero-point terms. A learned potential proposed the structures, r²SCAN+rVV10 converged them, and any other method is a single point on those. This sort missed our check against the temperatures at which chlorosilanes begin to exchange Cl for F on fluoride powders, which tests only an order. Over 14 cases, the path's highest point over the free reagent in r²SCAN+rVV10 put 16 of 22 like pairs (73%) in the measured order, where the mark was 75% and chance gives 50%. No other reagent or sort of surface was tested. Si(CH₃)₄, which doesn't react, lay above SiCl₄ on 5 of the 5 fluorides that have both values, where the mark was 5 of 6. No single step's measured barrier was found. RPBE has no dispersion term, so can put a state that dispersion binds, as it does a large adsorbed molecule, far too high. The methods' agreement is therefore also counted without it. A value “on a cluster” is a hybrid's on the slab, corrected to the named method on a cluster that is cut from it, and so isn't independent of that hybrid's. A search with twice the effort and another seed led DFT to a highest saddle or a product over 0.1 eV lower in 8 of 28 repeated cases (by up to 1.19 eV), and to another sort of outcome in 3. On bare oxides alone, it found a lower one in 4 of 7. "}], "members": [{"member": "GaF₃(01-12) at its fivefold site", "note": "F* + HCOOH → HCOO* + HF. Its own record lists a doubt.", "r²SCAN+rVV10": -1.15, "HSE06-D3(BJ)": -1.06, "rev-vdW-DF2": -0.96, "RPBE": -0.44, "ωB97M-V": -1.15}, {"member": "HfF₄(100)", "note": "F* + HCOOH → HCOO* + HF. The surface after is in the lowest form that was found with the ligand on that atom, and not the path's own. Its own record lists a doubt.", "r²SCAN+rVV10": -0.61, "rev-vdW-DF2": -0.41, "RPBE": 0.22, "HSE06-D3(BJ)": -0.55, "ωB97M-V": -0.64}, {"member": "InF₃(01-12)", "note": "F* + HCOOH → HCOO* + HF. The surface after is in the lowest form that was found with the ligand on that atom, and not the path's own. Its own record lists a doubt.", "r²SCAN+rVV10": -0.64, "rev-vdW-DF2": -0.59, "RPBE": -0.3, "HSE06-D3(BJ)": -0.67, "ωB97M-V": -0.65}, {"member": "LaF₃(0001)", "note": "F* + HCOOH → HCOO* + HF. Its own record lists a doubt.", "r²SCAN+rVV10": 0.0, "HSE06-D3(BJ)": -0.05, "rev-vdW-DF2": 0.06, "RPBE": 0.41, "ωB97M-V": -0.06}, {"member": "LiF(100)", "note": "F* + HCOOH → HCOO* + HF. Once the gas had left, the ligand moved to another atom. Its own record lists a doubt.", "r²SCAN+rVV10": 0.59, "HSE06-D3(BJ)": 0.49, "rev-vdW-DF2": 0.63, "RPBE": 0.84, "ωB97M-V": 0.58}, {"member": "MgF₂(110)", "note": "F* + HCOOH → HCOO* + HF.", "r²SCAN+rVV10": -0.38, "HSE06-D3(BJ)": -0.38, "rev-vdW-DF2": -0.28, "RPBE": 0.1, "ωB97M-V": -0.42}, {"member": "ScF₃(100) at its fivefold site", "note": "F* + HCOOH → HCOO* + HF.", "r²SCAN+rVV10": -0.75, "HSE06-D3(BJ)": -0.73, "rev-vdW-DF2": -0.61, "RPBE": -0.22, "ωB97M-V": -0.82}, {"member": "ZnF₂(110)", "note": "F* + HCOOH → HCOO* + HF. The surface after is in the lowest form that was found with the ligand on that atom, and not the path's own. Its own record lists a doubt.", "r²SCAN+rVV10": -0.61, "rev-vdW-DF2": -0.49, "RPBE": -0.02, "HSE06-D3(BJ)": -0.54, "ωB97M-V": -0.62}, {"member": "amorphous AlOF", "note": "F* + HCOOH → HCOO* + HF. The surfaces before and after are each in the lowest form that was found with the ligand on that atom, and not the path's own. In that form, 1 of the surface's own O has changed site. That state's energy includes this, on which the methods can differ much. Any moves count from a rebuilt surface, 0.21 eV below the prepared one in r²SCAN+rVV10, in which the Al atom has 4 F and 2 O as neighbours. An O and an F have also traded sites about 5 Å from that atom, which gives 0.05 eV of that gain. Its own record lists a doubt.", "r²SCAN+rVV10": -0.73, "rev-vdW-DF2": -0.67, "RPBE": -0.41, "HSE06-D3(BJ)": -0.69, "ωB97M-V": -0.74}, {"member": "amorphous Al₂O₃ with 7.2 F per nm²", "note": "F* + HCOOH → HCOO* + HF. It's on the prepared surface, which can rebuild to a lower form. The surface after is in the lowest form that was found with the ligand on that atom, and not the path's own. In that form the metal atom has moved by 2.7 Å, and the value includes that. Its own record lists a doubt.", "r²SCAN+rVV10": -0.59, "rev-vdW-DF2": -0.6, "RPBE": -0.41, "HSE06-D3(BJ)": -0.55, "ωB97M-V": -0.71}, {"member": "amorphous HfF₄", "note": "F* + HCOOH → HCOO* + HF. Its own record lists a doubt.", "r²SCAN+rVV10": -0.34, "HSE06-D3(BJ)": -0.31, "rev-vdW-DF2": -0.22, "RPBE": 0.26, "ωB97M-V": -0.39}, {"member": "amorphous HfO₂ with 6.7 F per nm²", "note": "F* + HCOOH → HCOO* + HF. The whole face can rebuild to a lower form. The surfaces before and after are each in the lowest form that was found with the ligand on that atom, and not the path's own. In that form, 1 of the surface's own O has changed site. That state's energy includes this, on which the methods can differ much. Any moves count from a rebuilt surface, 0.21 eV below the prepared one in r²SCAN+rVV10, in which the Hf atom has 5 F and 1 O as neighbours. An O and an F beside that atom have traded sites. r²SCAN+rVV10 chose those forms, and in RPBE the path's own product is lower. Its own record lists a doubt.", "r²SCAN+rVV10": -0.21, "rev-vdW-DF2": 0.03, "RPBE": 0.94, "HSE06-D3(BJ)": -0.07, "ωB97M-V": -0.35}, {"member": "amorphous SiO₂ with 4.1 F per nm²", "note": "F* + HCOOH → HCOO* + HF. It's on the prepared surface, which can rebuild to a lower form. Its own record lists a doubt.", "r²SCAN+rVV10": 0.55, "CCSD(T) on a cluster": 0.5, "HSE06-D3(BJ)": 0.51, "rev-vdW-DF2": 0.55, "RPBE": 0.74, "ωB97M-V": 0.5}, {"member": "fluorinated bixbyite In₂O₃(111), with 3.4 F per nm²", "note": "F* + HCOOH → HCOO* + HF. Once the gas had left, the ligand moved to another atom. A first search with the ligand held on the reacting atom put it 0.5 eV higher in r²SCAN+rVV10. Its own record lists a doubt.", "r²SCAN+rVV10": -0.56, "HSE06-D3(BJ)": -0.65, "rev-vdW-DF2": -0.4, "RPBE": -0.03, "ωB97M-V": -0.6}, {"member": "fluorinated monoclinic HfO₂(-111), with 18.3 F per nm²", "note": "F* + HCOOH → HCOO* + HF. It's on the prepared surface, which can rebuild to a lower form. The surface after is in the lowest form that was found with the ligand on that atom, and not the path's own. Its own record lists a doubt.", "r²SCAN+rVV10": -0.32, "rev-vdW-DF2": -0.28, "RPBE": -0.06, "HSE06-D3(BJ)": -0.4, "ωB97M-V": -0.35}, {"member": "fluorinated monoclinic ZrO₂(-111), with 18.0 F per nm²", "note": "F* + HCOOH → HCOO* + HF. It's on the prepared surface, which can rebuild to a lower form. The surface after is in the lowest form that was found with the ligand on that atom, and not the path's own. Its own record lists a doubt.", "r²SCAN+rVV10": -0.42, "rev-vdW-DF2": -0.34, "RPBE": -0.08, "HSE06-D3(BJ)": -0.33, "ωB97M-V": -0.49}, {"member": "fluorinated wurtzite ZnO(10-10), with 11.9 F per nm²", "note": "F* + HCOOH → HCOO* + HF. It's on the prepared surface, which can rebuild to a lower form. The surface after is in the lowest form that was found with the ligand on that atom, and not the path's own. In that form the metal atom has moved by 4.7 Å, and the value includes that. In that form, 1 of the surface's own O has changed site. That state's energy includes this, on which the methods can differ much. Its own record lists a doubt.", "r²SCAN+rVV10": -0.69, "rev-vdW-DF2": -0.48, "RPBE": 0.01, "HSE06-D3(BJ)": -0.6, "ωB97M-V": -0.7}, {"member": "fluorinated α-Al₂O₃(0001), with 10.2 F per nm²", "note": "F* + HCOOH → HCOO* + HF. It's on the prepared surface, which can rebuild to a lower form. Its own record lists a doubt.", "r²SCAN+rVV10": -0.37, "HSE06-D3(BJ)": -0.35, "rev-vdW-DF2": -0.22, "RPBE": 0.25, "ωB97M-V": -0.41}, {"member": "fluorinated α-Al₂O₃(0001), with 15.3 F per nm²", "note": "F* + HCOOH → HCOO* + HF. The surface after is in the lowest form that was found with the ligand on that atom, and not the path's own. Its own record lists a doubt.", "r²SCAN+rVV10": 0.62, "rev-vdW-DF2": 0.61, "RPBE": 0.95, "HSE06-D3(BJ)": 0.54, "ωB97M-V": 0.54}, {"member": "fluorinated β-Ga₂O₃(010), with 11.6 F per nm²", "note": "F* + HCOOH → HCOO* + HF. It's on the prepared surface, which can rebuild to a lower form. Its own record lists a doubt.", "r²SCAN+rVV10": -1.06, "HSE06-D3(BJ)": -1.03, "rev-vdW-DF2": -0.89, "RPBE": -0.48, "ωB97M-V": -1.07}, {"member": "α-AlF₃(01-12) at its fivefold site", "note": "F* + HCOOH → HCOO* + HF. Its own record lists a doubt.", "r²SCAN+rVV10": -1.12, "HSE06-D3(BJ)": -1.06, "rev-vdW-DF2": -0.97, "RPBE": -0.49, "ωB97M-V": -1.13}, {"member": "α-AlF₃(01-12) at its sixfold site", "note": "F* + HCOOH → HCOO* + HF.", "r²SCAN+rVV10": -1.12, "HSE06-D3(BJ)": -1.06, "rev-vdW-DF2": -0.97, "RPBE": -0.48, "ωB97M-V": -1.13}, {"member": "α-AlF₃(01-12) with one added AlF₃ unit", "note": "F* + HCOOH → HCOO* + HF. The surface after is in the lowest form that was found with the ligand on that atom, and not the path's own. In that form the metal atom has moved by 4.6 Å, and the value includes that. Its own record lists a doubt.", "r²SCAN+rVV10": -0.57, "rev-vdW-DF2": -0.57, "RPBE": -0.27, "HSE06-D3(BJ)": -0.58, "ωB97M-V": -0.63}, {"member": "α-cristobalite SiO₂(101) with 4.9 F per nm²", "note": "F* + HCOOH → HCOO* + HF.", "r²SCAN+rVV10": 0.57, "CCSD(T) on a cluster": 0.5, "HSE06-D3(BJ)": 0.51, "rev-vdW-DF2": 0.55, "RPBE": 0.7, "ωB97M-V": 0.51}, {"member": "β-ZrF₄(-111)", "note": "F* + HCOOH → HCOO* + HF. The surface after is in the lowest form that was found with the ligand on that atom, and not the path's own. Its own record lists a doubt.", "r²SCAN+rVV10": 0.0, "rev-vdW-DF2": 0.13, "RPBE": 0.67, "HSE06-D3(BJ)": 0.05, "ωB97M-V": -0.03}, {"member": "β-ZrF₄(100)", "note": "F* + HCOOH → HCOO* + HF. The surface after is in the lowest form that was found with the ligand on that atom, and not the path's own. Its own record lists a doubt.", "r²SCAN+rVV10": -0.51, "rev-vdW-DF2": -0.33, "RPBE": 0.3, "HSE06-D3(BJ)": -0.47, "ωB97M-V": -0.54}], "agreement": {"margin": 0.03, "all methods but RPBE and CCSD(T) on a cluster": {"on_each_member's_sign": {"agree": 23, "disagree": 1, "too_close_to_tell": 2}, "on_each_pair's_order": {"agree": 274, "disagree": 17, "too_close_to_tell": 34}}, "all methods": {"on_each_member's_sign": {"agree": 15, "disagree": 7, "too_close_to_tell": 4}, "on_each_pair's_order": {"agree": 251, "disagree": 40, "too_close_to_tell": 34}}, "HSE06-D3(BJ) against r²SCAN+rVV10": {"on_each_member's_sign": {"agree": 24, "disagree": 0, "too_close_to_tell": 2}, "on_each_pair's_order": {"agree": 284, "disagree": 8, "too_close_to_tell": 33}, "mean_difference": 0.015, "mean_absolute_difference_as_percent_of_the_mean_size": 9.7, "mean_absolute_difference_in_changes_between_members_as_percent_of_their_mean_size": 12.8}, "rev-vdW-DF2 against r²SCAN+rVV10": {"on_each_member's_sign": {"agree": 23, "disagree": 0, "too_close_to_tell": 3}, "on_each_pair's_order": {"agree": 291, "disagree": 6, "too_close_to_tell": 28}, "mean_difference": 0.104, "mean_absolute_difference_as_percent_of_the_mean_size": 18.4, "mean_absolute_difference_in_changes_between_members_as_percent_of_their_mean_size": 15.4}, "ωB97M-V against r²SCAN+rVV10": {"on_each_member's_sign": {"agree": 24, "disagree": 0, "too_close_to_tell": 2}, "on_each_pair's_order": {"agree": 296, "disagree": 1, "too_close_to_tell": 28}, "mean_difference": -0.0415, "mean_absolute_difference_as_percent_of_the_mean_size": 7.2, "mean_absolute_difference_in_changes_between_members_as_percent_of_their_mean_size": 6.5}, "RPBE against r²SCAN+rVV10": {"on_each_member's_sign": {"agree": 15, "disagree": 6, "too_close_to_tell": 5}, "on_each_pair's_order": {"agree": 261, "disagree": 32, "too_close_to_tell": 32}, "mean_difference": 0.505, "mean_absolute_difference_as_percent_of_the_mean_size": 87.0, "mean_absolute_difference_in_changes_between_members_as_percent_of_their_mean_size": 46.7}, "CCSD(T) on a cluster against r²SCAN+rVV10": {"on_each_member's_sign": {"agree": 2, "disagree": 0}, "on_each_pair's_order": {"agree": 0, "disagree": 0, "too_close_to_tell": 1}, "mean_difference": -0.06, "mean_absolute_difference_as_percent_of_the_mean_size": 10.7, "mean_absolute_difference_in_changes_between_members_as_percent_of_their_mean_size": null}}}]}